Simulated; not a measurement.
{"material": "amorphous Si₄₈C₂₄B₁₇N₁₁ at 2.307 g/cm³", "nominal_atomic_percent": {"B": 17.0, "C": 24.0, "N": 11.0, "Si": 48.0}, "how_its_cells_were_made": "Learned potentials (NEPs) cooled 6 melts of about 100 atoms (starting temperature 3200 to 3700 K) at 7 to 31 K/ps, at the stated density. Of several coolings of each, the amorphous one of lowest energy was annealed by the learned potential PET-MAD. The amorphous ones were 1 from NEP89 and 5 from the NEP fitted to PBEsol. VASP, in r²SCAN+rVV10 without spin, then relaxed each glass's atoms at 0 K. Springs hindered gas molecules from forming while it was hot. The density is an input. So fast a quench leaves far more dangling bonds than a real film has, and the composition may really crystallise or unmix.", "cell": "Number 5 of 6. One cell's values scatter about the glass's.", "atoms_in_the_cell": {"B": 17, "C": 24, "N": 11, "Si": 48}, "structure": {"method": "A learned potential's quench, last relaxed in r²SCAN+rVV10 by our DFT code.", "cubic_cell_side_angstrom": 11.243, "positions_angstrom": {"B": [[10.18, 1.76, 4.42], [8.33, 4.68, 3.71], [1.39, 10.86, 7.55], [2.21, 10.61, 10.11], [9.69, 5.56, 10.7], [5.48, 6.11, 10.59], [0.21, 8.61, 3.27], [1.08, 9.45, 0.92], [1.05, 1.03, 0.69], [11.06, 1.58, 6.96], [11.17, 6.75, 4.82], [10.72, 2.51, 2.2], [8.29, 7.1, 2.7], [0.22, 10.93, 5.16], [8.36, 3.12, 3.04], [1.21, 8.72, 5.88], [4.6, 9.12, 1.57]], "C": [[1.51, 2.28, 11.07], [6.41, 5.33, 7.96], [0.5, 7.74, 9.14], [0.76, 9.49, 4.59], [1.79, 10.86, 0.43], [0.44, 4.9, 7.68], [3.13, 6.51, 8.12], [10.34, 2.49, 5.83], [2.69, 3.22, 8.5], [8.29, 7.85, 4.06], [0.88, 7.18, 6.04], [9.19, 7.1, 7.29], [2.01, 9.45, 7.05], [4.18, 6.55, 11.18], [10.31, 4.18, 10.4], [11.01, 9.38, 1.93], [5.57, 8.41, 8.31], [7.92, 7.78, 1.26], [8.12, 5.0, 5.24], [10.44, 6.56, 0.48], [0.16, 3.97, 2.03], [0.31, 6.93, 3.3], [3.18, 9.36, 9.81], [1.63, 5.3, 10.6]], "N": [[11.17, 2.15, 8.31], [7.2, 2.76, 6.32], [9.01, 4.18, 7.85], [11.21, 1.24, 1.66], [0.49, 0.29, 6.56], [1.77, 0.19, 8.9], [8.85, 5.69, 2.75], [9.6, 2.37, 3.18], [1.71, 8.15, 0.53], [10.65, 0.41, 4.19], [8.49, 6.02, 10.0]], "Si": [[6.5, 4.42, 6.24], [10.53, 9.22, 9.66], [7.0, 8.91, 9.51], [7.53, 10.31, 6.34], [6.97, 1.97, 1.76], [4.09, 1.32, 5.8], [4.61, 7.07, 5.07], [7.33, 7.01, 10.85], [5.05, 6.62, 8.56], [7.24, 2.36, 10.53], [2.04, 5.0, 8.77], [3.62, 2.74, 3.84], [3.75, 8.01, 3.12], [10.48, 3.77, 8.65], [2.24, 8.28, 8.56], [8.26, 5.71, 8.28], [0.57, 3.89, 0.14], [10.52, 5.75, 2.16], [7.9, 11.01, 2.15], [8.8, 3.5, 6.28], [1.51, 4.1, 3.53], [4.37, 4.54, 5.26], [3.01, 5.28, 0.62], [6.65, 9.25, 1.16], [7.89, 9.59, 4.15], [9.06, 6.69, 5.39], [4.75, 9.94, 9.02], [3.54, 10.22, 6.05], [9.77, 8.32, 0.7], [6.39, 1.27, 6.73], [3.36, 10.81, 1.78], [4.29, 2.83, 9.41], [2.7, 6.63, 6.3], [0.78, 6.93, 10.83], [11.11, 6.73, 7.62], [2.82, 3.09, 6.66], [6.03, 4.33, 9.65], [10.36, 11.11, 2.45], [5.55, 8.92, 6.5], [2.12, 6.3, 2.79], [1.43, 1.89, 9.21], [3.45, 8.29, 0.13], [8.83, 8.9, 8.0], [5.72, 0.97, 9.03], [3.33, 2.88, 0.29], [2.55, 9.86, 3.89], [0.63, 3.84, 5.93], [4.51, 1.73, 1.91]]}}, "density": {"method": "It's an input.", "g_per_cm3": 2.31}, "pressure": {"method": "The static pressure at that density, in r²SCAN+rVV10 by our DFT code.", "known_error": "It was within 1.5 GPa of VASP's in 19 films. It depends on the quench, and isn't a prediction of a deposited film's stress.", "gpa": -8.5}, "thermal_conductivity": {"method": "Calculated by the harmonic theory of Allen and Feldman, in r²SCAN+rVV10 without spin, by our plane-wave PAW DFT code. That relaxed the cell's atoms again at its volume, to 0.003 eV/Å, and found its force constants by perturbation theory, at 500 eV and the k-point (¼, ¼, ¼). They were interpolated to 4×4×4 wavevectors. The long-ranged forces of the Born charges are left out in this cell, where the filled and empty levels at that k-point, which may be a defect's, lie within 0.5 eV, and the levels there are smeared by 0.05 eV. A mode's diffusivity sums its couplings to the others by the heat flux, and we gave that sum's delta function a Gaussian's standard deviation of 1.5 meV, which is four spacings of the lower half of the modes. The modes have Bose–Einstein statistics, and the structure is frozen at every temperature. Anharmonicity, the long free paths of sound waves, any electrons' heat and a film's interfaces are left out.", "known_error": "It failed its check, and can read far too low. For 17 films of silicon nitride, silicon and carbon at room temperature, it gave a median 0.7 of the measured value, and 0.4 to 1.0 for eight in ten. It told them apart no better than one constant does. Hydrogenated silicon came out at a third of the measured value, and a bulk diamond-like carbon at under a tenth. Three carbon films read 0.8 to 1.5 at room temperature, and 0.4 to 0.9 at 100 K.", "cautions": ["Some of these results are doubtful; see the notes after them."], "at_300_k_w_per_m_k": 0.867, "along_x_y_and_z_at_300_k_w_per_m_k": [0.704, 0.966, 0.929], "by_temperature_w_per_m_k": {"100 K": 0.391, "150 K": 0.583, "200 K": 0.714, "250 K": 0.804, "300 K": 0.867, "400 K": 0.944, "500 K": 0.988, "600 K": 1.01}, "notes_on_the_results": {"cautions": ["In this cell, halving or doubling the Gaussian changes the value at 100 K by 15%."]}}, "run_times": ["r²SCAN+rVV10 relaxation, perturbation theory and Allen–Feldman sums in our DFT code (100 atoms): 585 s on 16 vCPUs (AMD EPYC)."]}